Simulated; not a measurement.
{"formula": "NbOIBrCl", "space_group": "C2", "property": "electric field gradients and quadrupole couplings", "method": {"name": "r²SCAN+rVV10", "program": "dft", "known_error": "In our tests on 74 crystals, 83 quadrupole couplings of various elements lay typically 10% from the measured ones, and within 25% four times in five, though small ones can be far off."}, "notes": ["The gradients are for atoms at rest. Vzz is the tensor's principal value of largest size. A coupling is the size of eQVzz/h, for the isotope's tabulated quadrupole moment Q (Stone, IAEA, INDC(NDS)-0833, 2021).", "Spin–orbit coupling is left out, which can move the gradients at and beside I. In our tests it moved some heavy elements' by next to nothing, and Bi's in Bi₂Se₃ by over half.", "The remaining notes are on the crystal's structure and ground state.", "The gap of a halide in r²SCAN+rVV10 is typically 25 to 35% too narrow, by our tests.", "With spin–orbit coupling a gap in r²SCAN+rVV10 is usually too narrow, so it needn't be nearer the real one than the gap without."], "caution": "Some of these results are doubtful; see the notes after them.", "values": {"sites": {"Nb": {"Vzz_1e21_V_per_m2": -22.7, "asymmetry": 0.14, "isotope": "93Nb", "quadrupole_coupling_size_MHz": 176, "highest_NQR_line_MHz": 29.2}, "O": {"Vzz_1e21_V_per_m2": -1.7, "asymmetry": 0.36, "isotope": "17O", "quadrupole_coupling_size_MHz": 1.05, "highest_NQR_line_MHz": 0.309}, "I": {"Vzz_1e21_V_per_m2": 22.9, "asymmetry": 0.67, "isotope": "127I", "quadrupole_coupling_size_MHz": 381, "highest_NQR_line_MHz": 107}, "Br": {"Vzz_1e21_V_per_m2": 15.6, "asymmetry": 0.92, "isotope": "79Br", "quadrupole_coupling_size_MHz": 116, "highest_NQR_line_MHz": 65.9}, "Cl": {"Vzz_1e21_V_per_m2": -11.2, "asymmetry": 0.37, "Vzz_axis": "at 89° to its shortest bond (to Nb)", "isotope": "35Cl", "quadrupole_coupling_size_MHz": 22.2, "highest_NQR_line_MHz": 11.3}}}, "structure": {"cell": {"a": 14.048, "b": 3.879, "c": 11.758, "beta": 121.7}, "sites": [["Nb", "4c", 0.1232, 0, 0.1873], ["O", "4c", 0.115, 0.5366, 0.173], ["I", "4c", 0.1579, 0.5421, 0.7101], ["Br", "4c", 0.1157, 0.0436, 0.3896], ["Cl", "4c", 0.0902, 0.0492, 0.953]], "relaxed_in": "r²SCAN+rVV10", "starting_structure": "a calculated one from the Open Quantum Materials Database"}, "ground_state": {"method": "r²SCAN+rVV10", "program": "dft", "energy_above_hull_meV_per_atom": 3, "magnetic_order": "none"}, "notes_on_the_results": {"notes": ["By Löwdin's projections, Cl's p orbital along the axis of Vzz holds 1.91 electrons, and the two across it 1.74 each on average. These counts move charge from anions to cations, so they compare only between sites with like neighbours, and to about 0.03 electron. In our tests an imbalance of under 0.2 electron followed the gradient poorly.", "Where the asymmetry is near 1, Vzz's sign and axis say little."]}, "run_times": {"this_property": ["r²SCAN+rVV10 single point with electric field gradients (10 atoms, 144 k-points): 22 s on 16 vCPUs (Intel Xeon).", "r²SCAN+rVV10 single point (10 atoms, 144 k-points): 25 s on 16 vCPUs (Intel Xeon).", "Together these used 13 vCPU-minutes."]}}